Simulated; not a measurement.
{"formula": "La4Cu3MoO12", "space_group": "P2_1/m", "property": "Bader charges", "method": {"name": "r²SCAN+U (U = 3 eV on Cu and 2.7 eV on Mo), with Bader's analysis of the density", "program": "our DFT code", "known_error": "In our tests on over 100 crystals, our DFT code's and VASP's mean charges of an element differed by 0.01 e in the median, and by about 0.3 e at most, in perchlorates, where our DFT code's match a calculation with all the electrons."}, "notes": ["Sites are numbered by element in the order of the structure's list, and are given only where an element's atoms differ by 0.05 e or more.", "A Bader charge is not an oxidation state: in a salt it's usually smaller, and in an alloy it also counts how the atoms share the space.", "Our own script averages the atoms' charges, and gives any maximum of the density on a bond between two like atoms of a non-metal or metalloid to those atoms.", "The remaining notes are on the crystal's structure and ground state.", "A non-collinear magnetic order, of which none was calculated, may be lower.", "In our tests on ten oxides and oxychlorides of divalent Cu, the gap in r²SCAN with a U missed measured ones by 0.4 eV on average, and was from 1.0 too narrow to 0.4 too wide.", "r²SCAN+U can choose the wrong magnetic order, or give one to a crystal that really has none."], "caution": "The crystal's structure or ground state is in some doubt; see the notes after the results.", "values": {"mean_charges_e": {"La": 2.2, "Cu": 1.12, "Mo": 2.79, "O": -1.24}, "charges_of_unlike_sites_e": {"O1": -1.14, "O2": -1.13, "O3": -1.14, "O4": -1.17, "O5": -1.31, "O6": -1.31, "O7": -1.31, "O8": -1.26}, "mean_basin_volumes_Å3": {"La": 18.2, "Cu": 13.3, "Mo": 9.9, "O": 14.7}}, "structure": {"cell": {"a": 6.884, "b": 10.948, "c": 7.93, "beta": 90.06}, "sites": [["La", "4f", 0.2385, 0.0006, 0.1303], ["La", "4f", 0.2501, 0.0008, 0.6201], ["Cu", "2e", 0.4588, 0.25, 0.3697], ["Cu", "2e", 0.8882, 0.25, 0.1587], ["Cu", "2e", 0.8913, 0.25, 0.5902], ["Mo", "2e", 0.419, 0.25, 0.8769], ["O", "2e", 0.2869, 0.25, 0.0756], ["O", "2e", 0.2877, 0.25, 0.6785], ["O", "2e", 0.6841, 0.25, 0.8749], ["O", "2e", 0.7454, 0.25, 0.3752], ["O", "4f", 0.0834, 0.5843, 0.8732], ["O", "4f", 0.0828, 0.585, 0.377], ["O", "4f", 0.4141, 0.0846, 0.3737], ["O", "4f", 0.4188, 0.0761, 0.8771]], "relaxed_in": "r²SCAN+U (U = 3 eV on Cu and 2.7 eV on Mo)", "starting_structure": "a calculated one from the Materials Project"}, "ground_state": {"method": "r²SCAN+U", "program": "our DFT code", "energy_above_hull_meV_per_atom": 16, "magnetic_order": "antiferromagnetic", "kind_of_order_is_decided_in_this_method": false}, "notes_on_the_results": {"notes": ["The remaining notes are on the crystal's structure and ground state.", "The magnetic order is undecided, since the lowest states are too close to rank with confidence."]}, "run_times": {"this_property": ["Our DFT code, r²SCAN+U single point with Bader charges (40 atoms, 72 k-points, spin-polarised): 3.4 min on 16 vCPUs (AMD EPYC)."]}}